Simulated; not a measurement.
{"formula": "Sc4AsTe3", "space_group": "Cmmm", "property": "phonon spectrum", "method": {"name": "harmonic phonons by finite displacements in r²SCAN", "program": "The DFT code for the forces and phonopy 4.13 for the dynamical matrices, with our own scripts for the force constants, their interpolation and the sums", "known_error": "In our tests on crystals that r²SCAN makes metals without moments, the entropy at 298 K was typically 2% from the measured one and at worst 13% too low (13 crystals), the highest optical frequency at Γ, without any longitudinal shift, typically 4% and at worst 14% (14), and the zone's boundary wasn't tested. Those tests had phonopy's usual interpolation, and not this one, which hasn't been tested against measurement. It's least sure for the softest sound waves, which it can make too stiff or too soft, and so for the displacements, above all in layers, chains or molecules."}, "notes": ["The force constants are from frozen waves at 8 distinct wavevectors, on a superlattice that is at least 16 Å across.", "The electrons are smeared by 0.15 eV, which weakens any anomaly that comes from the Fermi surface.", "The sums over the modes are given whether or not the crystal survives to each temperature, and leave out anharmonicity, thermal expansion and the electrons' part.", "The k-points can move a metal's low modes far: in our tests a denser mesh raised one by half in one metal, and made a large imaginary one real in another.", "An instability that the Fermi surface causes between the calculated wavevectors could be missed, as could a weak one to a uniform strain.", "The Debye temperature is that of a Debye spectrum with the same mean frequency, and can lie far from the usual one, which rests on the sound waves.", "Wavevectors q are in the reciprocal axes of the conventional cell. After ≡ comes the shortest equivalent one.", "The values leave out spin–orbit coupling."], "structure": {"cell": {"a": 8.269, "b": 11.612, "c": 4.052}, "sites": [["Sc", "4g", 0.2818, 0, 0], ["Sc", "4j", 0, 0.2705, 0.5], ["As", "2c", 0.5, 0, 0.5], ["Te", "2d", 0, 0, 0.5], ["Te", "4e", 0.25, 0.25, 0]], "relaxed_in": "r²SCAN", "starting_structure": "a calculated one from the Alexandria database"}, "values": {"has_imaginary_modes": false, "highest_frequency_cm-1": 253, "optical_frequencies_at_gamma_cm-1": [59, 63, 66, 97, 102, 109, 125, 143, 145, 161, 171, 175, 180, 196, 210, 220, 221, 222, 226, 239, 248], "frequencies_at_zone_boundary_cm-1": {"q = (1, 0, 1/2)": [42, 51, 61, 64, 80, 82, 94, 102, 116, 127, 142, 148, 163, 167, 173, 178, 185, 194, 214, 218, 220, 225, 234, 246], "q = (1, 0, 0) ≡ (0, 1, 0)": [48, 51, 56, 60, 69, 72, 101, 104, 121, 125, 126, 142, 156, 167, 175, 176, 179, 197, 223, 225, 226, 227, 240, 249], "q = (0, 0, 1/2)": [55, 60, 66, 74, 86, 87, 103, 110, 114, 130, 133, 133, 158, 160, 170, 173, 174, 180, 215, 220, 223, 225, 232, 242], "q = (1/2, 1/2, 0)": [67, 68, 73, 73, 87, 87, 93, 94, 99, 102, 104, 116, 157, 159, 174, 204, 205, 208, 209, 213, 217, 234, 242, 253], "q = (1/2, 1/2, 1/2)": [80, 82, 82, 86, 94, 96, 98, 99, 100, 107, 112, 118, 152, 161, 162, 202, 202, 205, 206, 210, 212, 230, 235, 250]}, "dispersion_cm-1": {"(ζ, 0, 0)": {"ζ = 0": [0, 0, 0, 59, 63, 66, 97, 102, 109, 125, 143, 145, 161, 171, 175, 180, 196, 210, 220, 221, 222, 226, 239, 248], "ζ = 1/4*": [23, 35, 47, 59, 73, 76, 95, 96, 107, 111, 131, 141, 161, 169, 185, 192, 194, 199, 218, 219, 220, 232, 240, 248], "ζ = 1/2*": [43, 62, 68, 80, 86, 87, 89, 92, 96, 102, 112, 136, 159, 168, 176, 185, 206, 209, 209, 213, 222, 234, 241, 249], "ζ = 3/4*": [55, 62, 63, 64, 73, 77, 94, 102, 112, 114, 121, 137, 157, 164, 181, 184, 188, 192, 221, 222, 224, 231, 240, 249], "ζ = 1": [48, 51, 56, 60, 69, 72, 101, 104, 121, 125, 126, 142, 156, 167, 175, 176, 179, 197, 223, 225, 226, 227, 240, 249]}, "(0, ζ, 0)": {"ζ = 0": [0, 0, 0, 59, 63, 66, 97, 102, 109, 125, 143, 145, 161, 171, 175, 180, 196, 210, 220, 221, 222, 226, 239, 248], "ζ = 1/4*": [16, 16, 37, 63, 66, 68, 96, 102, 105, 125, 137, 144, 160, 168, 177, 180, 202, 204, 217, 222, 223, 227, 239, 251], "ζ = 1/2*": [30, 31, 62, 65, 71, 85, 93, 95, 102, 125, 129, 141, 158, 162, 178, 178, 197, 207, 213, 223, 224, 227, 240, 253], "ζ = 3/4*": [43, 43, 59, 61, 78, 78, 94, 104, 112, 125, 127, 140, 156, 163, 176, 177, 189, 197, 220, 225, 225, 227, 240, 251], "ζ = 1": [48, 51, 56, 60, 69, 72, 101, 104, 121, 125, 126, 142, 156, 167, 175, 176, 179, 197, 223, 225, 226, 227, 240, 249]}, "(0, 0, ζ)": {"ζ = 0": [0, 0, 0, 59, 63, 66, 97, 102, 109, 125, 143, 145, 161, 171, 175, 180, 196, 210, 220, 221, 222, 226, 239, 248], "ζ = 1/8*": [23, 36, 47, 62, 71, 77, 96, 103, 108, 112, 131, 139, 158, 169, 185, 189, 195, 198, 218, 218, 221, 227, 241, 248], "ζ = 1/4*": [43, 68, 69, 88, 88, 89, 89, 97, 103, 106, 110, 130, 156, 167, 171, 186, 201, 206, 208, 208, 222, 227, 240, 246], "ζ = 3/8*": [58, 66, 69, 76, 91, 91, 94, 107, 108, 120, 124, 129, 158, 158, 168, 179, 186, 192, 211, 218, 224, 225, 235, 244], "ζ = 1/2": [55, 60, 66, 74, 86, 87, 103, 110, 114, 130, 133, 133, 158, 160, 170, 173, 174, 180, 215, 220, 223, 225, 232, 242]}}, "density_of_states": {"bin_width_cm-1": 20, "percent_of_modes": [0, 1, 4, 12, 15, 11, 7, 4, 10, 8, 11, 12, 5]}, "mean_frequency_cm-1": 147, "mean_frequency_by_element_cm-1": {"Sc": 170, "As": 170, "Te": 109}, "debye_temperature_of_the_mean_frequency_K": 282, "widest_gap_cm-1": 0, "zero_point_energy_meV_per_atom": 27.4, "vibrational_free_energy_meV_per_atom": {"50 K": 27, "100 K": 22, "200 K": 0, "298 K": -32, "600 K": -177, "1000 K": -427}, "vibrational_entropy_J_per_K_mol_atoms": {"50 K": 4.4, "100 K": 13.4, "200 K": 27.4, "298 K": 36.6, "600 K": 53.6, "1000 K": 66.3}, "isochoric_heat_capacity_J_per_K_mol_atoms": {"50 K": 8.7, "100 K": 17.2, "200 K": 22.5, "298 K": 23.8, "600 K": 24.6, "1000 K": 24.8}, "isochoric_specific_heat_at_298_K_J_per_g_K": 0.298, "mean_on_site_force_constant_N_per_m": {"Sc": 85, "As": 152, "Te": 105}, "rms_displacement_along_one_axis_at_298_K_Å": {"Sc": 0.102, "As": 0.089, "Te": 0.09}, "rms_displacement_along_one_axis_at_0_K_Å": {"Sc": 0.051, "As": 0.041, "Te": 0.038}, "rms_displacement_by_axis_at_298_K_Å": {"Sc": {"a": 0.099, "b": 0.102, "c": 0.104}, "As": {"a": 0.089, "b": 0.092, "c": 0.085}, "Te": {"a": 0.09, "b": 0.091, "c": 0.09}}}, "ground_state": {"method": "r²SCAN", "program": "dft", "energy_above_hull_meV_per_atom": 49, "magnetic_order": "none"}, "notes_on_the_results": {"notes": ["For the interpolation, each force constant is shared among its pair's periodic images, with weights that fall as the seventh power of their distance, and the shares are then adjusted to meet Born and Huang's conditions of rotational invariance and zero stress. That leaves the modes at the superlattice's own wavevectors as they were calculated.", "The zone's boundary is listed only where a wave doubles the cell. The softest mode there has 65% of its kinetic energy on Te and 34% on Sc. Sc moves furthest.", "The spectrum has no gap wider than 6 cm⁻¹.", "The dispersion's lines are in the reciprocal axes of the conventional cell, and run from Γ up to the wave that doubles the primitive cell. A point with * is interpolated, which is least sure for the lowest branches, and can make a real mode imaginary, or an imaginary one real."]}, "run_times": {"this_property": ["r²SCAN single point (8 atoms, 432 k-points): 35 s on 4 vCPUs (Intel Xeon).", "r²SCAN single point, 55 runs: from 15 s (8 atoms, 432 k-points) to 4.2 min (32 atoms, 108 k-points) on 16 vCPUs, summing to 68 min.", "phonopy, phonon spectrum and thermal properties from given force constants (8 atoms): 3 s on 4 vCPUs (AMD EPYC).", "phonopy, phonon spectrum and thermal properties from given force constants (8 atoms): 1 s on 1 vCPU (Intel Xeon).", "phonopy, phonon density of states from given force constants (8 atoms): 1 s on 1 vCPU (Intel Xeon).", "phonopy, phonon dispersion from given force constants (8 atoms): 1 s on 1 vCPU (Intel Xeon).", "Together these used 18 vCPU-hours."]}}